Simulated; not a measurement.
{"formula": "YRh3Sn2", "space_group": "P6mm", "property": "plasma frequency and Fermi velocity", "method": {"name": "r²SCAN", "program": "The DFT code and BoltzTraP2 26.3.1", "known_error": "In our tests on 28 metals, its plasma frequencies missed the measured ones by 13% in the median and were mostly too high, most of all in the magnets Fe and FeSn, at 1.7 and 2.6 times the measured."}, "notes": ["BoltzTraP2 interpolated the bands from 360 irreducible k-points. The sums over the Fermi surface are at 300 K, without spin–orbit coupling. The plasma frequency is Drude's, unscreened. All electrons are taken to have one mean free path λ, which isn't calculated. Correlations that make electrons heavier are left out."], "values": {"plasma_frequency_eV": 4.5, "rms_fermi_velocity_1e5_m_per_s": 8.05, "resistivity_times_mean_free_path_1e-16_ohm_m2": 20.1, "lowest_plasma_frequency_eV": 3.0, "highest_plasma_frequency_eV": 6.55, "resistivity_times_mean_free_path_along_best_axis_1e-16_ohm_m2": 10.2, "resistivity_times_mean_free_path_along_worst_axis_1e-16_ohm_m2": 38.9}, "structure": {"cell": {"a": 5.682, "c": 4.216}, "sites": [["Y", "1a", 0, 0, 0], ["Rh", "3c", 0.5, 0, 0.1962], ["Sn", "2b", "1/3", "2/3", 0.692]], "relaxed_in": "r²SCAN", "starting_structure": "a calculated one, made by putting other elements into a structure from the Materials Project or the Crystallography Open Database and relaxing it with the learned potential PET-OMat"}, "ground_state": {"method": "r²SCAN", "program": "dft", "energy_above_hull_meV_per_atom": 3, "magnetic_order": "none"}, "notes_on_the_results": {"notes": ["The plasma frequency is 3.00 eV in the ab plane and 6.55 along c, with a root mean square of 4.50. On their own k-mesh, these sums have 0.24 states per eV and atom at the Fermi level.", "The resistivity times λ is 38.9 × 10⁻¹⁶ Ω m² in the ab plane and 10.2 along c, with a harmonic mean of 20.1."]}, "run_times": {"this_property": ["r²SCAN single point with band energies, 2 runs (6 atoms, 490 k-points): 16 s (bands at 60 k-points) and 20 s (bands at 171 k-points) on 4 vCPUs (AMD EPYC).", "r²SCAN single point with band energies, 3 runs (6 atoms, 490 k-points): from 10 s (bands at 360 k-points) to 15 s (bands at 320 k-points) on 16 vCPUs (AMD EPYC), summing to 39 s.", "BoltzTraP2, band interpolation and Boltzmann transport, 3 runs (6 atoms, 4 bands): from 7 s (171 irreducible k-points) to 8 s (360 irreducible k-points) on 4 vCPUs (AMD EPYC), summing to 23 s.", "Together these used 14 vCPU-minutes."]}}